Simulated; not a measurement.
{"formula": "Gd6CoCl10", "space_group": "P-1", "property": "Mössbauer parameters", "of": {"nucleus": "155Gd"}, "method": {"name": "r²SCAN+rVV10", "program": "dft", "known_error": "In our tests its isomer shifts missed 17 measured ones by 0.02 mm/s on average, of a range of 0.7."}, "notes": ["The parameters are for atoms at rest. Velocities are for the γ ray of 86.5 keV. The coupling is eQVzz, for the ground level's tabulated quadrupole moment Q of +1270 mb (Stone, IAEA, INDC(NDS)-0833, 2021). A site's number counts its element's sites in the structure's order.", "The isomer shift is against a source in SmPd₃, from the density at the nucleus by a straight line that is fitted to the measured shifts of 17 sites. Thirteen of those sites are in closely related silicides, and none is in an oxide. In our tests on three metals, Vzz was 0.4 to 1.6 times the measured one.", "Spin–orbit coupling is left out, which can move the gradients at and beside Gd. In our tests it moved some heavy elements' by next to nothing, and Bi's in Bi₂Se₃ by over half.", "The gradients are those of the magnetic state, whose order, uneven filling of the orbitals or slight distortion can give a site a gradient or an asymmetry that the structure's symmetry forbids.", "The remaining notes are on the crystal's structure and ground state.", "Without a U, the gap in r²SCAN+rVV10 of a compound with moments on an open d shell can be several times too narrow.", "r²SCAN+rVV10 can choose the wrong magnetic order, or give one to a crystal that really has none."], "structure": {"cell": {"a": 7.076, "b": 8.819, "c": 8.661, "alpha": 110.09, "beta": 107.58, "gamma": 97.09}, "sites": [["Gd", "2i", 0.021, 0.9005, 0.6974], ["Gd", "2i", 0.1368, 0.7488, 0.0515], ["Gd", "2i", 0.3799, 0.1977, 0.1541], ["Co", "1a", 0, 0, 0], ["Cl", "2i", 0.0935, 0.8308, 0.3735], ["Cl", "2i", 0.1926, 0.6392, 0.7313], ["Cl", "2i", 0.2557, 0.4576, 0.0806], ["Cl", "2i", 0.3733, 0.2831, 0.4789], ["Cl", "2i", 0.4439, 0.0783, 0.8234]], "relaxed_in": "r²SCAN+rVV10", "starting_structure": "a calculated one from the Materials Project"}, "values": {"sites": {"Gd1": {"isomer_shift_mm_per_s": 0.58, "quadrupole_coupling_mm_per_s": -2.23, "Vzz_1e21_V_per_m2": -5.07, "asymmetry": 0.66, "Vzz_axis": "towards a neighbouring Co"}, "Gd2": {"isomer_shift_mm_per_s": 0.49, "quadrupole_coupling_mm_per_s": -6.84, "Vzz_1e21_V_per_m2": -15.5, "asymmetry": 0.61, "Vzz_axis": "along its bonds to Cl and Co"}, "Gd3": {"isomer_shift_mm_per_s": 0.5, "quadrupole_coupling_mm_per_s": -6.75, "Vzz_1e21_V_per_m2": -15.3, "asymmetry": 0.32, "Vzz_axis": "along its bonds to Cl and Co"}}, "mean_isomer_shift_mm_per_s": 0.52}, "ground_state": {"method": "r²SCAN+rVV10", "program": "dft", "energy_above_hull_meV_per_atom": 0, "magnetic_order": "antiferromagnetic"}, "notes_on_the_results": {"notes": ["No hyperfine field is given, since in our tests at Eu and Gd its contact part was 3 to 8 times the whole measured field."]}, "run_times": {"this_property": ["r²SCAN+rVV10 single point with electric field gradients (34 atoms, 60 k-points, spin-polarised): 3.3 min on 16 vCPUs (AMD EPYC)."]}}